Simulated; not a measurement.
{"formula": "Fe7SnN2", "space_group": "P4/mmm", "property": "magnetocrystalline anisotropy and orbital moments", "method": {"name": "r²SCAN with spin–orbit coupling, in the projected form, by second variation, summed by tetrahedra, without the spins' canting", "program": "dft", "known_error": "On 20 ferromagnetic metals in our tests, given their measured structures and orders, it had the measured easy direction for 16 and the anisotropy constant within a factor of two for 10, but another order can reverse its sign. r²SCAN has no unique form for spins that can tilt. On 60 random magnets with small cells, in the DFT code but with smearing, older PAW data and coarser k-meshes, the spin–orbit part in its multicollinear form, which we trust less, differed from the projected form's by a median of 21%, and had the other sign for 6."}, "notes": ["The anisotropy field is 2K/M, the magnetic hardness is √(K/μ₀M²), and the bound on the energy product is for a coercivity as large as that field.", "The anisotropy is for 0 K, and includes the dipolar energy. We haven't tested the orbital moments against measurements.", "An element's sites are numbered as they come in the structure.", "The remaining notes are on the crystal's structure and ground state.", "The search of magnetic orders also led to another form, with space group P4/mmm and 11.73 Å³ per atom, which is 5 meV per atom lower.", "r²SCAN can give a metal moments that are too large, or that the real one lacks, and can choose the wrong order."], "structure": {"cell": {"a": 3.87, "c": 7.703}, "sites": [["Fe", "1a", 0, 0, 0], ["Fe", "1b", 0, 0, 0.5], ["Fe", "1c", 0.5, 0.5, 0], ["Fe", "4i", 0, 0.5, 0.2364], ["Sn", "1d", 0.5, 0.5, 0.5], ["N", "2g", 0, 0, 0.2478]], "relaxed_in": "r²SCAN", "starting_structure": "a calculated one, made by putting other elements into a structure from the Materials Project or the Crystallography Open Database and relaxing it with the learned potential PET-OMat"}, "values": {"anisotropy_constant_MJ_per_m3": 0.34, "anisotropy_energy_meV_per_magnetic_atom": 0.035, "easy_axis": "c", "direction_is_clear_of_the_k_point_error": true, "anisotropy_field_T": 0.47, "magnetic_hardness_parameter": 0.36, "bound_on_the_energy_product_kJ_per_m3": 501, "spin_magnetisation_T": 1.81, "orbital_moments_μB": {"spins along c": {"Fe1": 0.087, "Fe2": 0.08, "Fe3": 0.052, "Fe4": 0.057, "Sn": -0.003, "N": 0.003}, "spins along a": {"Fe1": 0.054, "Fe2": 0.042, "Fe3": 0.061, "Fe4": 0.075, "Sn": -0.002, "N": 0.003}}}, "ground_state": {"method": "r²SCAN", "program": "dft", "energy_above_hull_meV_per_atom": 94, "magnetic_order": "ferromagnetic"}, "notes_on_the_results": {"notes": ["Spin–orbit coupling is added to the collinear state by second variation. In r²SCAN the spin moments within atomic spheres are Fe1 2.51, Fe2 2.13, Fe3 3.13, Fe4 2.45, Sn −0.06, N 0.07 μB.", "The easy axis is c. Spins at right angles to it, along a, cost 0.0347 meV per magnetic atom more, so K = 0.338 MJ/m³, to within about 0.092 from the k-points and how they are summed.", "In meV per magnetic atom, the energy along a less that along c is made of +0.0259 from spin–orbit coupling in second variation with smearing, +0.0190 from removing the smearing and −0.0102 from the dipolar fields between the atoms (without a sample's shape). Half the change in each element's spin–orbit energy is Fe −0.0177, Sn +0.0438, N +0.0003. That splits what two elements cause together equally between them, and would add up to the first part if second order were exact. The shares leave out what removing the smearing adds, so they are at best a rough guide to which element causes the anisotropy.", "Orbital moments are means over a site's atoms, projected on orthogonalised (Löwdin) atomic orbitals, in second variation, and positive where parallel to the atom's spin.", "The dipolar part is summed over the spin density of the run without spin–orbit coupling. It leaves out each atom's field on itself, taking an atom to be all the points that lie nearest to it.", "In its projected form, r²SCAN sees the spin density only along the direction that is being tested, so a tilt of the spins away from that direction has no exchange field. Symmetry lets the spins cant when they lie along some of these directions. The projected form leaves out the energy of that canting, which can exceed the whole anisotropy, and reverse its sign.", "The finest k-mesh has 11,664 points. The directions' energies are summed on it by tetrahedra, which have no smearing but converge more slowly with the k-mesh. The density, the spin and orbital moments and the elements' shares have a Gaussian smearing of 0.1 eV. The PAW data and the cutoff, of 561 eV, are the defaults of the DFT code."]}, "run_times": {"this_property": ["r²SCAN single point (10 atoms, 432 k-points, spin-polarised): 24 s on 4 vCPUs (Intel Xeon).", "NumPy and SciPy, dipolar sum over the spin density: 5 s on 4 vCPUs (Intel Xeon).", "r²SCAN single point with force-theorem magnetic anisotropy, continued from the converged state, 2 runs (10 atoms, 432 k-points, spin-polarised): 3.2 min (3,456-point k-mesh for the non-self-consistent bands) and 6.6 min (11,664-point k-mesh for the non-self-consistent bands) on 4 vCPUs (Intel Xeon).", "Together these used 41 vCPU-minutes."]}}